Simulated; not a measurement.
{"formula": "NiPt2Ag", "space_group": "R3m", "property": "magnetic ground state among collinear orders", "method": {"name": "r²SCAN", "program": "dft", "known_error": "On metals of V to Ni other than oxides and halides in our tests, it told rightly whether a magnet has a net moment or is an antiferromagnet in 82 of 96, made strong magnets' net moments 14% too large on average, and gave moments to 13 of 22 that have no magnetic order. Its competing phases and elements may have used any of our builds. Put on one zero, their energies agreed within 0.13 meV per atom in nine of ten, but about one magnetic run in fifty ended in another state."}, "notes": ["The moments are spins alone, and a site's is that within a sphere whose radius is about 0.4 of its atom's shortest bond.", "A label such as Pt1 counts that element's sites, in the structure's order.", "The values with spin–orbit coupling rest on a further run, with no atom moved and the spins started along c. All the others leave it out.", "Moments that are too large can reverse the polarisation's sign, as they do in iron.", "In our tests r²SCAN made most magnetic metals' net moments too large, a few by over half. A weak moment can be several times too large, and even a large one may not be real."], "caution": "Some of these results are doubtful; see the notes after them.", "structure": {"cell": {"a": 2.762, "c": 26.887}, "sites": [["Ni", "3a", 0, 0, 0], ["Pt", "3a", 0, 0, 0.4092], ["Pt", "3a", 0, 0, 0.5907], ["Ag", "3a", 0, 0, 0.8331]], "relaxed_in": "r²SCAN", "starting_structure": "a calculated one from the Alexandria database"}, "values": {"magnetic_order": "ferromagnetic", "kind_of_order_is_decided_in_this_method": true, "net_moment_μB_per_formula_unit": 1.4, "magnetisation_T": 0.28, "site_moments_μB": {"Ni": 1.11, "Pt1": 0.19, "Pt2": 0.19}, "spin_polarisation_at_fermi_level_percent": -45, "with_spin_orbit": {"sizes_of_spin_moments_μB": {"Ni": 1.09, "Pt": 0.17}, "net_spin_moment_μB_per_formula_unit": 1.36}, "without_it_on_the_same_k_points": {"sizes_of_spin_moments_μB": {"Ni": 1.11, "Pt": 0.18}, "net_spin_moment_μB_per_formula_unit": 1.39}, "list_of_orders": [{"order": "parallel spins", "energy_meV_per_magnetic_atom": 0}, {"order": "spins opposed in none of the Ni–Ni pairs at 2.76 Å and half at 9.13 Å", "energy_meV_per_magnetic_atom": 2.1}, {"order": "spins opposed in none of the Ni–Ni pairs at 2.76 Å and all at 9.13 Å", "energy_meV_per_magnetic_atom": 15.7}, {"order": "spins opposed in 2/3 of the Ni–Ni pairs at 2.76 Å and 2/3 at 9.13 Å", "energy_meV_per_magnetic_atom": 50}]}, "ground_state": {"method": "r²SCAN", "program": "dft", "energy_above_hull_meV_per_atom": 26}, "notes_on_the_results": {"notes": ["By their coarse meshes of k-points, the list's energies can be several meV off.", "The polarisation is averaged over about 0.1 eV, and is negative since it favours the minority spin.", "This is the lowest state found from eight collinear starts. The list's distances and energies, per Ni, are from rougher runs with fewer k-points, on the structure relaxed from parallel spins. With the two compared states relaxed and with the full k-points, the best other state of short period (spins opposed in none of the pairs at 2.76 Å and all at 9.13 Å) lies 17.3 meV per Ni higher. An order that turns over less often, as with two layers up and two down, or unevenly, as with one spin in four, lies closer to parallel spins, at +8.6 meV per Ni with the full k-points, but isn't counted as the best other state. The list leaves out further states, from +58 up."]}}